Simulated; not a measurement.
{"formula": "EuZnAsF", "space_group": "P4/nmm", "property": "altermagnetism and spin splitting", "method": {"name": "r²SCAN", "program": "dft", "known_error": "Its classing of a given order agreed with a second analysis for all 137 antiferromagnets in our tests, so it is as sure as the calculated order and structure."}, "notes": ["These values belong to the calculated collinear order, which may well not be the real one, and another order would have others.", "The remaining notes are on the crystal's structure and ground state.", "r²SCAN can make the volume of a compound of divalent Eu 5% too small.", "r²SCAN puts europium's filled 4f states too high, so the real gap may be much wider than r²SCAN's.", "r²SCAN can choose the wrong magnetic order, or give one to a crystal that really has none."], "caution": "The crystal's structure or ground state is in some doubt; see the notes after the results.", "structure": {"origin_choice": 2, "cell": {"a": 4.072, "c": 8.969}, "sites": [["Eu", "2c", 0.25, 0.25, 0.3402], ["Zn", "2a", 0.75, 0.25, 0], ["As", "2c", 0.25, 0.25, 0.8275], ["F", "2b", 0.75, 0.25, 0.5]], "relaxed_in": "r²SCAN", "starting_structure": "a calculated one from the Open Quantum Materials Database"}, "values": {"is_altermagnet": false, "largest_spin_moment_within_a_sphere_μB": 6.72}, "ground_state": {"method": "r²SCAN", "program": "dft", "energy_above_hull_meV_per_atom": 0, "magnetic_order": "antiferromagnetic"}, "notes_on_the_results": {"notes": ["In the calculated order, spins are opposed in 3/4 of the Eu–Eu pairs at 4.07 Å and in none at 5.76 Å. The real crystal's pattern can be another.", "It isn't an altermagnet, since a translation takes one spin's atoms to the other's, which makes the two spins' bands the same at every k-point. None of the orders that were searched is one.", "The remaining notes are on the crystal's structure and ground state.", "Going by its formulas, the lowest mixture of competing phases holds more trivalent Eu than the crystal does. r²SCAN binds that ion too weakly, and so puts the crystal too low against that mixture."]}}